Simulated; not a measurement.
{"formula": "Pd3Al", "space_group": "I4/mcm", "property": "Bader charges", "method": {"name": "r²SCAN, with Bader's analysis of the density", "program": "our DFT code", "known_error": "In our tests on over 100 crystals, our DFT code's and VASP's mean charges of an element differed by 0.01 e in the median, and by about 0.3 e at most, in perchlorates, where our DFT code's match a calculation with all the electrons."}, "notes": ["A Bader charge is not an oxidation state: in a salt it's usually smaller, and in an alloy it also counts how the atoms share the space.", "Our own script averages the atoms' charges, and gives any maximum of the density on a bond between two like atoms of a non-metal or metalloid to those atoms.", "Electrons between the atoms, as in an electride, count as an atom's unless the density has a maximum there."], "structure": {"cell": {"a": 5.369, "c": 8.079}, "sites": [["Pd", "4a", 0, 0, 0.25], ["Pd", "8h", 0.1971, 0.6971, 0], ["Al", "4b", 0, 0.5, 0.25]], "relaxed_in": "r²SCAN", "starting_structure": "a calculated one from the Alexandria database"}, "values": {"mean_charges_e": {"Pd": -0.64, "Al": 1.93}, "mean_basin_volumes_Å3": {"Pd": 17.3, "Al": 6.2}}, "ground_state": {"method": "r²SCAN", "program": "our DFT code", "energy_above_hull_meV_per_atom": 12, "magnetic_order": "none"}, "run_times": {"this_property": ["Our DFT code, r²SCAN single point with Bader charges (8 atoms, 9×9×9 k-mesh): 13 s on 4 vCPUs (AMD EPYC)."]}}